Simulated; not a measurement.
{"series": "on hydroxylated α-Al₂O₃(0001), with 15.3 bridging OH per nm²: SiH(NMe₂)₃ loses one NMe₂ after another, the first as it arrives from the gas", "what_changes": "the number of ligands already lost", "about": "These values are gathered from the members' own records, and the series may have further members that aren't given here. A pair of members is compared in the methods that have both. The methods disagree on it if two put it in opposite orders, each by more than any stated margin, and it's otherwise too close to tell if one is within that margin. Signs are counted likewise. A percentage is null where the mean size is within the margin. Agreement between methods doesn't show that they're right.", "quantities": [{"quantity": "the barrier from the lowest earlier minimum on the surface to the saddle, in eV", "methods_and_checks": ["Plane-wave PAW DFT on slabs in the DFT code, with no zero-point terms. A learned potential proposed the structures, r²SCAN+rVV10 converged them, and any other method is a single point on those. This sort of step missed our check against measurements. Against 4 measured apparent activation energies, of silanes with silica's OH and of water with Al–CH₃, with zero-point terms added, r²SCAN+rVV10 was off by 0.27 eV on average (31% of their mean size), and too low in 2. On the same structures the error was 0.26 eV (30%) in HSE06-D3(BJ), 0.28 eV (33%) in rev-vdW-DF2, 0.48 eV (56%) in RPBE. Of 5 differences over 0.3 eV between those cases, r²SCAN+rVV10 had the right sign in 3, and was off by 0.45 eV (55%) on average. One reference was measured in supercritical CO₂, and one is our slope through two measured rates. No barrier of a metal precursor, or on a nitride, was checked. As a rough test of energies, one molecule's ligand exchanges in r²SCAN+rVV10 released this share of a whole cycle's measured heat, which includes the film's condensation: 72% for Al₂O₃. RPBE has no dispersion term, so can put a state that dispersion binds, as it does a large adsorbed molecule, far too high. The methods' agreement is therefore also counted without it."], "members": [{"member": "0", "r²SCAN+rVV10": 1.55, "HSE06-D3(BJ)": 1.65, "rev-vdW-DF2": 1.47, "RPBE": 1.98, "ωB97M-V": 1.49}, {"member": "1", "note": "Its own record lists a doubt.", "r²SCAN+rVV10": 0.88, "HSE06-D3(BJ)": 0.89, "rev-vdW-DF2": 0.76, "RPBE": 0.97, "ωB97M-V": 1.01}], "agreement": {"margin": 0.03, "all methods but RPBE": {"on_each_member's_sign": {"agree": 2, "disagree": 0}, "on_each_pair's_order": {"agree": 1, "disagree": 0}}, "all methods": {"on_each_member's_sign": {"agree": 2, "disagree": 0}, "on_each_pair's_order": {"agree": 1, "disagree": 0}}, "HSE06-D3(BJ) against r²SCAN+rVV10": {"on_each_member's_sign": {"agree": 2, "disagree": 0}, "on_each_pair's_order": {"agree": 1, "disagree": 0}, "mean_difference": 0.055, "mean_absolute_difference_as_percent_of_the_mean_size": 4.5, "mean_absolute_difference_in_changes_between_members_as_percent_of_their_mean_size": 13.4}, "rev-vdW-DF2 against r²SCAN+rVV10": {"on_each_member's_sign": {"agree": 2, "disagree": 0}, "on_each_pair's_order": {"agree": 1, "disagree": 0}, "mean_difference": -0.1, "mean_absolute_difference_as_percent_of_the_mean_size": 8.2, "mean_absolute_difference_in_changes_between_members_as_percent_of_their_mean_size": 6.0}, "ωB97M-V against r²SCAN+rVV10": {"on_each_member's_sign": {"agree": 2, "disagree": 0}, "on_each_pair's_order": {"agree": 1, "disagree": 0}, "mean_difference": 0.035, "mean_absolute_difference_as_percent_of_the_mean_size": 7.8, "mean_absolute_difference_in_changes_between_members_as_percent_of_their_mean_size": 28.4}, "RPBE against r²SCAN+rVV10": {"on_each_member's_sign": {"agree": 2, "disagree": 0}, "on_each_pair's_order": {"agree": 1, "disagree": 0}, "mean_difference": 0.26, "mean_absolute_difference_as_percent_of_the_mean_size": 21.4, "mean_absolute_difference_in_changes_between_members_as_percent_of_their_mean_size": 50.7}}}, {"quantity": "the largest rise on the whole way from the reactants to the products, any desorption included, in eV", "methods_and_checks": ["Plane-wave PAW DFT on slabs in the DFT code, with no zero-point terms. A learned potential proposed the structures, r²SCAN+rVV10 converged them, and any other method is a single point on those. This sort of step missed our check against measurements. Against 4 measured apparent activation energies, of silanes with silica's OH and of water with Al–CH₃, with zero-point terms added, r²SCAN+rVV10 was off by 0.27 eV on average (31% of their mean size), and too low in 2. On the same structures the error was 0.26 eV (30%) in HSE06-D3(BJ), 0.28 eV (33%) in rev-vdW-DF2, 0.48 eV (56%) in RPBE. Of 5 differences over 0.3 eV between those cases, r²SCAN+rVV10 had the right sign in 3, and was off by 0.45 eV (55%) on average. One reference was measured in supercritical CO₂, and one is our slope through two measured rates. No barrier of a metal precursor, or on a nitride, was checked. As a rough test of energies, one molecule's ligand exchanges in r²SCAN+rVV10 released this share of a whole cycle's measured heat, which includes the film's condensation: 72% for Al₂O₃. RPBE has no dispersion term, so can put a state that dispersion binds, as it does a large adsorbed molecule, far too high. The methods' agreement is therefore also counted without it."], "members": [{"member": "0", "r²SCAN+rVV10": 1.55, "HSE06-D3(BJ)": 1.65, "rev-vdW-DF2": 1.47, "RPBE": 2.51, "ωB97M-V": 1.49}, {"member": "1", "note": "Its own record lists a doubt.", "r²SCAN+rVV10": 0.88, "HSE06-D3(BJ)": 0.89, "rev-vdW-DF2": 0.76, "RPBE": 0.97, "ωB97M-V": 1.01}], "agreement": {"margin": 0.03, "all methods but RPBE": {"on_each_member's_sign": {"agree": 2, "disagree": 0}, "on_each_pair's_order": {"agree": 1, "disagree": 0}}, "all methods": {"on_each_member's_sign": {"agree": 2, "disagree": 0}, "on_each_pair's_order": {"agree": 1, "disagree": 0}}, "HSE06-D3(BJ) against r²SCAN+rVV10": {"on_each_member's_sign": {"agree": 2, "disagree": 0}, "on_each_pair's_order": {"agree": 1, "disagree": 0}, "mean_difference": 0.055, "mean_absolute_difference_as_percent_of_the_mean_size": 4.5, "mean_absolute_difference_in_changes_between_members_as_percent_of_their_mean_size": 13.4}, "rev-vdW-DF2 against r²SCAN+rVV10": {"on_each_member's_sign": {"agree": 2, "disagree": 0}, "on_each_pair's_order": {"agree": 1, "disagree": 0}, "mean_difference": -0.1, "mean_absolute_difference_as_percent_of_the_mean_size": 8.2, "mean_absolute_difference_in_changes_between_members_as_percent_of_their_mean_size": 6.0}, "ωB97M-V against r²SCAN+rVV10": {"on_each_member's_sign": {"agree": 2, "disagree": 0}, "on_each_pair's_order": {"agree": 1, "disagree": 0}, "mean_difference": 0.035, "mean_absolute_difference_as_percent_of_the_mean_size": 7.8, "mean_absolute_difference_in_changes_between_members_as_percent_of_their_mean_size": 28.4}, "RPBE against r²SCAN+rVV10": {"on_each_member's_sign": {"agree": 2, "disagree": 0}, "on_each_pair's_order": {"agree": 1, "disagree": 0}, "mean_difference": 0.525, "mean_absolute_difference_as_percent_of_the_mean_size": 43.2, "mean_absolute_difference_in_changes_between_members_as_percent_of_their_mean_size": 129.9}}}, {"quantity": "the reaction energy, in eV", "methods_and_checks": ["Plane-wave PAW DFT on slabs in the DFT code, with no zero-point terms. A learned potential proposed the structures, r²SCAN+rVV10 converged them, and any other method is a single point on those. This sort of step missed our check against measurements. Against 4 measured apparent activation energies, of silanes with silica's OH and of water with Al–CH₃, with zero-point terms added, r²SCAN+rVV10 was off by 0.27 eV on average (31% of their mean size), and too low in 2. On the same structures the error was 0.26 eV (30%) in HSE06-D3(BJ), 0.28 eV (33%) in rev-vdW-DF2, 0.48 eV (56%) in RPBE. Of 5 differences over 0.3 eV between those cases, r²SCAN+rVV10 had the right sign in 3, and was off by 0.45 eV (55%) on average. One reference was measured in supercritical CO₂, and one is our slope through two measured rates. No barrier of a metal precursor, or on a nitride, was checked. As a rough test of energies, one molecule's ligand exchanges in r²SCAN+rVV10 released this share of a whole cycle's measured heat, which includes the film's condensation: 72% for Al₂O₃. RPBE has no dispersion term, so can put a state that dispersion binds, as it does a large adsorbed molecule, far too high. The methods' agreement is therefore also counted without it."], "members": [{"member": "0", "r²SCAN+rVV10": -1.02, "HSE06-D3(BJ)": -1.16, "rev-vdW-DF2": -0.93, "RPBE": 0.11, "ωB97M-V": -1.07}, {"member": "1", "note": "Its own record lists a doubt.", "r²SCAN+rVV10": 0.18, "HSE06-D3(BJ)": 0.16, "rev-vdW-DF2": 0.12, "RPBE": -0.74, "ωB97M-V": 0.2}], "agreement": {"margin": 0.03, "all methods but RPBE": {"on_each_member's_sign": {"agree": 2, "disagree": 0}, "on_each_pair's_order": {"agree": 1, "disagree": 0}}, "all methods": {"on_each_member's_sign": {"agree": 0, "disagree": 2}, "on_each_pair's_order": {"agree": 0, "disagree": 1}}, "HSE06-D3(BJ) against r²SCAN+rVV10": {"on_each_member's_sign": {"agree": 2, "disagree": 0}, "on_each_pair's_order": {"agree": 1, "disagree": 0}, "mean_difference": -0.08, "mean_absolute_difference_as_percent_of_the_mean_size": 13.3, "mean_absolute_difference_in_changes_between_members_as_percent_of_their_mean_size": 10.0}, "rev-vdW-DF2 against r²SCAN+rVV10": {"on_each_member's_sign": {"agree": 2, "disagree": 0}, "on_each_pair's_order": {"agree": 1, "disagree": 0}, "mean_difference": 0.015, "mean_absolute_difference_as_percent_of_the_mean_size": 12.5, "mean_absolute_difference_in_changes_between_members_as_percent_of_their_mean_size": 12.5}, "ωB97M-V against r²SCAN+rVV10": {"on_each_member's_sign": {"agree": 2, "disagree": 0}, "on_each_pair's_order": {"agree": 1, "disagree": 0}, "mean_difference": -0.015, "mean_absolute_difference_as_percent_of_the_mean_size": 5.8, "mean_absolute_difference_in_changes_between_members_as_percent_of_their_mean_size": 5.8}, "RPBE against r²SCAN+rVV10": {"on_each_member's_sign": {"agree": 0, "disagree": 2}, "on_each_pair's_order": {"agree": 0, "disagree": 1}, "mean_difference": 0.105, "mean_absolute_difference_as_percent_of_the_mean_size": 170.8, "mean_absolute_difference_in_changes_between_members_as_percent_of_their_mean_size": 170.8}}}]}